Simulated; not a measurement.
{"formula": "Cs2RbTlO3", "space_group": "C2/m", "property": "orbital make-up of the electronic states", "method": {"name": "r²SCAN+rVV10, with Löwdin's projections of the states", "program": "our DFT code", "known_error": "In our tests on 61 crystals, our DFT code and VASP agreed within 0.05 eV on a centre and 1 point on a share nine times in ten, but another choice of orbitals often changes a share by 10 to 60% of itself, and typically moves a centre by 0.1 eV, or by 0.3 for an early metal's d and 0.7 for a metal's p."}, "notes": ["Our DFT code projects the states on free atoms' orbitals, made orthogonal by Löwdin's method, and our own script averages over energy, so counts and shares are approximate.", "A shell's centre is the mean energy of the middle 80% of its filled states, over all its element's atoms, and its marks are the means around their 10% and 90% points. Its count includes its share of the bonds, so a formally empty shell has one too.", "What a shell has below the lowest energy that is counted, as in the 2s bands of N, O and F, is left out, so its count can be short.", "Energies are from the valence-band top, and states are counted down to −12 eV, or −17 for Cs 5p, Rb 4p and Tl 6s. A shell may have gaps between its marks, so its centre is a mean and needn't be a level. Weight in a distant band can pull a mark far out, and the centre too.", "The shares of the highest filled and the lowest empty state are means over any states that are degenerate with them. Those within 0.3 eV can differ, since a flatter band nearby can outweigh that state.", "The empty d shell of Cs isn't projected on, so the other atoms' shares take in part of that weight.", "These states are calculated without spin–orbit coupling, which would split Cs 5p, Rb 4p and Tl 6p.", "The remaining notes are on the crystal's structure and ground state.", "The gap in r²SCAN+rVV10 is typically 20 to 30% too narrow, by our tests."], "caution": "Some of these results are doubtful; see the notes after them.", "structure": {"cell": {"a": 8.043, "b": 12.088, "c": 7.105, "beta": 101.2}, "sites": [["Cs", "4g", 0, 0.1898, 0], ["Cs", "4i", 0.3695, 0, 0.167], ["Rb", "4h", 0, 0.2477, 0.5], ["Tl", "4i", 0.1874, 0, 0.6421], ["O", "4i", 0.0827, 0, 0.327], ["O", "8j", 0.1911, 0.3521, 0.2436]], "relaxed_in": "r²SCAN+rVV10", "starting_structure": "a calculated one, made by putting other elements into a structure from the Materials Project or the Crystallography Open Database and relaxing it with the learned potential PET-OMat"}, "values": {"filled_shells": {"Cs 5p": {"electrons_per_atom": 5.9, "centre_eV": -7.64, "lower_mark_eV": -8.4, "upper_mark_eV": -7.0}, "Rb 4p": {"electrons_per_atom": 5.9, "centre_eV": -10.15, "lower_mark_eV": -10.4, "upper_mark_eV": -9.6}, "Tl 6s": {"electrons_per_atom": 1.0, "centre_eV": -4.58, "lower_mark_eV": -9.6, "upper_mark_eV": -4.2}, "Tl 6p": {"electrons_per_atom": 0.9, "centre_eV": -2.16, "lower_mark_eV": -8.7, "upper_mark_eV": -1.0}, "O 2p": {"electrons_per_atom": 5.1, "centre_eV": -0.78, "lower_mark_eV": -3.3, "upper_mark_eV": -0.1}}, "shares_within_0.3_eV_of_the_valence_band_top_percent": {"O 2p": 92, "the rest": 8}, "shares_within_0.3_eV_of_the_conduction_band_bottom_percent": {"O 2p": 34, "Tl 6s": 13, "Tl 6p": 1, "the rest": 52}, "shares_of_the_highest_filled_state_percent": {"O 2p": 92, "the rest": 8}, "shares_of_the_lowest_empty_state_percent": {"O 2p": 31, "Tl 6s": 10, "Tl 6p": 1, "the rest": 58}}, "ground_state": {"method": "r²SCAN+rVV10", "program": "our DFT code", "energy_above_hull_meV_per_atom": 14, "magnetic_order": "none"}, "notes_on_the_results": {"notes": ["The highest energy at which Cs 5p holds most of the states is −6.84 eV, and the next band begins 2.05 eV above that. The highest energy at which Rb 4p holds most of the states is −10.09 eV, with no empty range between that and the next filled states.", "The rest of the states lies in shells that aren't named, such as most elements' outer s, or in no orbital, as between the atoms. At the conduction-band bottom it is so large that the named shells are a poor description. Most metals' empty p shells aren't projected on, so their neighbours' counts and shares take in part of that weight."]}, "run_times": {"this_property": ["Our DFT code, r²SCAN+rVV10 single point with density of states (14 atoms, 4×4×4 k-mesh, 648-point k-mesh for the density of states): 42 s on 16 vCPUs (Intel Xeon)."]}}